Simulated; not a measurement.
{"formula": "BiSc2O2", "space_group": "I4/mmm", "property": "plasma frequency and Fermi velocity", "method": {"name": "r²SCAN", "program": "The DFT code and BoltzTraP2 26.3.1", "known_error": "In our tests on 28 metals, its plasma frequencies missed the measured ones by 13% in the median and were mostly too high, most of all in the magnets Fe and FeSn, at 1.7 and 2.6 times the measured."}, "notes": ["BoltzTraP2 interpolated the bands from 525 irreducible k-points. The sums over the Fermi surface are at 300 K, without spin–orbit coupling. The plasma frequency is Drude's, unscreened. All electrons are taken to have one mean free path λ, which isn't calculated. Correlations that make electrons heavier are left out."], "values": {"plasma_frequency_eV": 5.13, "rms_fermi_velocity_1e5_m_per_s": 12.6, "resistivity_times_mean_free_path_1e-16_ohm_m2": 23.5, "lowest_plasma_frequency_eV": 0.41, "highest_plasma_frequency_eV": 6.28, "resistivity_times_mean_free_path_along_best_axis_1e-16_ohm_m2": 15.7, "resistivity_times_mean_free_path_along_worst_axis_1e-16_ohm_m2": null}, "structure": {"cell": {"a": 3.658, "c": 12.793}, "sites": [["Bi", "2a", 0, 0, 0], ["Sc", "4e", 0, 0, 0.3267], ["O", "4d", 0, 0.5, 0.25]], "relaxed_in": "r²SCAN", "starting_structure": "a calculated one, made by putting other elements into a structure from the Materials Project or the Crystallography Open Database and relaxing it with the learned potential PET-OMat"}, "ground_state": {"method": "r²SCAN", "program": "dft", "energy_above_hull_meV_per_atom": 22, "magnetic_order": "none"}, "notes_on_the_results": {"notes": ["The plasma frequency is 6.28 eV in the ab plane and 0.41 along c, with a root mean square of 5.13. On their own k-mesh, these sums have 0.11 states per eV and atom at the Fermi level.", "The resistivity times λ is 15.7 × 10⁻¹⁶ Ω m² in the ab plane and 3400 along c, with a harmonic mean of 23.5. A product of over 999 isn't given as a value, since it is only rough, and the k-mesh's noise can make it far too low."]}, "run_times": {"this_property": ["r²SCAN single point with band energies, 4 runs (5 atoms, 512 k-points): from 10 s (bands at 100 k-points) to 15 s (bands at 320 k-points) on 4 vCPUs (AMD EPYC), summing to 51 s.", "r²SCAN single point with band energies (5 atoms, 512 k-points, bands at 525 k-points): 9 s on 16 vCPUs (AMD EPYC).", "BoltzTraP2, band interpolation and Boltzmann transport, 3 runs (5 atoms): from 7 s (2 bands, 100 irreducible k-points) to 9 s (3 bands, 525 irreducible k-points) on 4 vCPUs (AMD EPYC), summing to 23 s.", "Together these used 7.3 vCPU-minutes."]}}